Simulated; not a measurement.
{"series": "interstitial H in a stack of GeO₂ on Ge(110), by its depth at interface 2, Ge(110) under GeO₂", "what_changes": "its depth, and with it the local bonds and strain, and the potential of any built-in field, which in a glass is an accident of this small cell", "about": "These values are gathered from the members' own records, and the series may have further members that aren't given here. A pair of members is compared in the methods that have both. The methods disagree on it if two put it in opposite orders, each by more than any stated margin, and it's otherwise too close to tell if one is within that margin. Signs are counted likewise. A percentage is null where the mean size is within the margin. Agreement between methods doesn't show that they're right.", "quantities": [{"quantity": "the formation energy of charge +1, in eV, with atoms exchanged with their elements and the Fermi level at the valence edge of Ge", "methods_and_checks": ["Plane-wave PAW DFT, with waves that fade out about a cutoff of 510 eV and end at 561, the one k-point (¼, ¼, ¼) and 0.01 eV of Gaussian smearing. The meta-GGA r²SCAN and the screened hybrid HSE06 each relaxed all the atoms, at a fixed lattice. Each cell is a periodic stack of 200 to 350 atoms or so, and a charge's images are corrected for in a model of layered dielectrics. Each charge has the lowest form that a search found near that site with the charge kept at the defect. Where a level lies outside the stack's gap, one of its charges is only metastable, and may lie several eV over a form that gives its carrier to the bands. A layer's band edges are calculated apart, in the same functional on a k-mesh, and lined up by the potential at its inner atoms. They are the bulk material's, and lack a thin layer's confinement, though a monolayer's are those of the lone sheet. A crystal's have r²SCAN's shift from spin–orbit coupling, which nothing else has, and a glass's lie in the tails of its bands. Against 10 measured levels of dangling bonds at Si and SiC under SiO₂, HSE06 was 0.58 eV off on average (28% of the gap). That failed our check, as it did no better between like cases than predicting no change. On Si its +1/0 levels were on average 0.31 eV too low (28%), and its 0/−1 levels 0.13 eV too high (12%). On SiC those of a C adatom over a second-layer C, which may not be the measured centre, were 2.01 eV too high (62%). Against 46 measured levels of main-group defects in bulk crystals, placed in the middle of such stacks' channels, HSE06 gave a value for 43, and was 0.13 eV off on average (7% of the gap). That missed our marks, but beat predicting no change between like cases. Against 24 measured levels of transition metals placed likewise, HSE06 was 0.18 eV off on average (13% of the gap). That passed our check. Against 9 measured levels in insulators, which are less surely assigned, HSE06 gave a value for 7, and was 0.54 eV off on average (8% of the insulator's calculated gap), mostly too low. That missed our marks, but beat predicting no change between like cases. Against 36 measured valence offsets at insulators, HSE06 was 0.73 eV off on average (36% of their size), mostly too low. That missed our marks, but beat predicting no change between like cases. HSE06's isotropic hyperfine couplings were a median of 22% from 9 measured ones. That missed our marks, but beat predicting no change between like cases."], "members": [{"member": "5.7 Å into the amorphous GeO₂ from interface 2, Ge(110) under GeO₂ (started beside O188)", "note": "In charge −1 the atoms ended in different forms in HSE06 and r²SCAN, so part of their difference is one of structure. In HSE06's charge 0 and −1 the defect's rebonding has left Ge10 short of a bond, about 7 Å away and 0.9 Å into the Ge from interface 2, Ge(110) under GeO₂. In charge 0 an unpaired electron is centred there. A carrier on such an atom counts as staying at the defect, but the place given and the model of the images don't follow it there. In HSE06's charge 0 and −1 the H is no atom or hydride, but still a proton on an anion, and each electron beyond charge +1 lies on the stack's own atoms beside it.", "HSE06": 0.01, "HISS": -0.09, "r²SCAN": 0.25}, {"member": "3.3 Å into the amorphous GeO₂ from interface 2, Ge(110) under GeO₂ (started beside O166)", "note": "In HSE06's charge 0 and −1 the H is no atom or hydride, but still a proton on an anion, and each electron beyond charge +1 lies on the stack's own atoms beside it.", "HSE06": -0.11, "HISS": -0.22, "r²SCAN": 0.14}, {"member": "0.8 Å into the amorphous GeO₂ from interface 2, Ge(110) under GeO₂ (started beside O164)", "note": "In HSE06's charge 0 the defect's rebonding has left Ge6 short of a bond, about 7 Å away and 1.0 Å into the Ge from interface 2, Ge(110) under GeO₂. In charge 0 an unpaired electron is centred there. A carrier on such an atom counts as staying at the defect, but the place given and the model of the images don't follow it there. In HSE06's charge 0 and −1 the H is no atom or hydride, but still a proton on an anion, and each electron beyond charge +1 lies on the stack's own atoms beside it.", "HSE06": -0.16, "HISS": -0.32, "r²SCAN": 0.09}, {"member": "0.7 Å into the amorphous GeO₂ from interface 2, Ge(110) under GeO₂ (started beside Ge7)", "note": "In HSE06 these atoms have left their sites in the clean stack, by up to 1.6 Å: in charge −1, O163 and O197. The energies and levels of such a charge include that rearrangement. In HSE06's charge 0 and −1 the H is no atom or hydride, but still a proton on an anion, and each electron beyond charge +1 lies on the stack's own atoms beside it.", "HSE06": -0.19, "HISS": -0.3, "r²SCAN": 0.05}, {"member": "0.2 Å into the amorphous GeO₂ from interface 2, Ge(110) under GeO₂ (started beside O183)", "note": "In charge +1 the atoms ended in different forms in HSE06 and r²SCAN, so part of their difference is one of structure. In HSE06's charge 0 and −1 the H is no atom or hydride, but still a proton on an anion, and each electron beyond charge +1 lies on the stack's own atoms beside it.", "HSE06": -0.21, "HISS": -0.38, "r²SCAN": 0.05}, {"member": "2.3 Å into the Ge from interface 2, Ge(110) under GeO₂ (started beside Ge20)", "note": "In charge 0 the atoms ended in different forms in HSE06 and r²SCAN, so part of their difference is one of structure.", "HSE06": 1.03, "HISS": 0.94, "r²SCAN": 1.15}, {"member": "7.6 Å into the Ge from interface 1, Ge(110) under GeO₂ (started beside Ge48)", "HSE06": 1.26, "HISS": 1.14, "r²SCAN": 1.37}], "agreement": {"margin": 0.05, "all methods": {"on_each_member's_sign": {"agree": 2, "disagree": 3, "too_close_to_tell": 2}, "on_each_pair's_order": {"agree": 17, "disagree": 0, "too_close_to_tell": 4}}, "HISS against HSE06": {"on_each_member's_sign": {"agree": 6, "disagree": 0, "too_close_to_tell": 1}, "on_each_pair's_order": {"agree": 17, "disagree": 0, "too_close_to_tell": 4}, "mean_difference": -0.123, "mean_absolute_difference_as_percent_of_the_mean_size": 29.0, "mean_absolute_difference_in_changes_between_members_as_percent_of_their_mean_size": 5.3}, "r²SCAN against HSE06": {"on_each_member's_sign": {"agree": 2, "disagree": 2, "too_close_to_tell": 3}, "on_each_pair's_order": {"agree": 17, "disagree": 0, "too_close_to_tell": 4}, "mean_difference": 0.21, "mean_absolute_difference_as_percent_of_the_mean_size": 49.5, "mean_absolute_difference_in_changes_between_members_as_percent_of_their_mean_size": 10.3}}}, {"quantity": "the level +1/−1, in eV over the valence edge of Ge", "methods_and_checks": ["Plane-wave PAW DFT, with waves that fade out about a cutoff of 510 eV and end at 561, the one k-point (¼, ¼, ¼) and 0.01 eV of Gaussian smearing. The meta-GGA r²SCAN and the screened hybrid HSE06 each relaxed all the atoms, at a fixed lattice. Each cell is a periodic stack of 200 to 350 atoms or so, and a charge's images are corrected for in a model of layered dielectrics. Each charge has the lowest form that a search found near that site with the charge kept at the defect. Where a level lies outside the stack's gap, one of its charges is only metastable, and may lie several eV over a form that gives its carrier to the bands. A layer's band edges are calculated apart, in the same functional on a k-mesh, and lined up by the potential at its inner atoms. They are the bulk material's, and lack a thin layer's confinement, though a monolayer's are those of the lone sheet. A crystal's have r²SCAN's shift from spin–orbit coupling, which nothing else has, and a glass's lie in the tails of its bands. Against 10 measured levels of dangling bonds at Si and SiC under SiO₂, HSE06 was 0.58 eV off on average (28% of the gap). That failed our check, as it did no better between like cases than predicting no change. On Si its +1/0 levels were on average 0.31 eV too low (28%), and its 0/−1 levels 0.13 eV too high (12%). On SiC those of a C adatom over a second-layer C, which may not be the measured centre, were 2.01 eV too high (62%). Against 46 measured levels of main-group defects in bulk crystals, placed in the middle of such stacks' channels, HSE06 gave a value for 43, and was 0.13 eV off on average (7% of the gap). That missed our marks, but beat predicting no change between like cases. Against 24 measured levels of transition metals placed likewise, HSE06 was 0.18 eV off on average (13% of the gap). That passed our check. Against 9 measured levels in insulators, which are less surely assigned, HSE06 gave a value for 7, and was 0.54 eV off on average (8% of the insulator's calculated gap), mostly too low. That missed our marks, but beat predicting no change between like cases. Against 36 measured valence offsets at insulators, HSE06 was 0.73 eV off on average (36% of their size), mostly too low. That missed our marks, but beat predicting no change between like cases. HSE06's isotropic hyperfine couplings were a median of 22% from 9 measured ones. That missed our marks, but beat predicting no change between like cases."], "members": [{"member": "in charge +1, 5.7 Å into the amorphous GeO₂ from interface 2, Ge(110) under GeO₂; in charge −1, 5.7 Å into the amorphous GeO₂ from interface 2, Ge(110) under GeO₂ (started beside O188)", "note": "In charge −1 the atoms ended in different forms in HSE06 and r²SCAN, so part of their difference is one of structure. In HSE06's charge 0 and −1 the defect's rebonding has left Ge10 short of a bond, about 7 Å away and 0.9 Å into the Ge from interface 2, Ge(110) under GeO₂. In charge 0 an unpaired electron is centred there. A carrier on such an atom counts as staying at the defect, but the place given and the model of the images don't follow it there. In HSE06's charge 0 and −1 the H is no atom or hydride, but still a proton on an anion, and each electron beyond charge +1 lies on the stack's own atoms beside it.", "HSE06": 0.59, "HISS": 0.8, "TASK": 0.5, "r²SCAN": 0.52}, {"member": "in charge +1, 3.3 Å into the amorphous GeO₂ from interface 2, Ge(110) under GeO₂; in charge −1, 3.3 Å into the amorphous GeO₂ from interface 2, Ge(110) under GeO₂ (started beside O166)", "note": "In HSE06's charge 0 and −1 the H is no atom or hydride, but still a proton on an anion, and each electron beyond charge +1 lies on the stack's own atoms beside it.", "HSE06": 0.9, "HISS": 1.12, "TASK": 0.77, "r²SCAN": 0.63}, {"member": "in charge +1, 0.7 Å into the amorphous GeO₂ from interface 2, Ge(110) under GeO₂; in charge −1, 1.5 Å into the amorphous GeO₂ from interface 2, Ge(110) under GeO₂ (started beside Ge7)", "note": "In HSE06 these atoms have left their sites in the clean stack, by up to 1.6 Å: in charge −1, O163 and O197. The energies and levels of such a charge include that rearrangement. In HSE06's charge 0 and −1 the H is no atom or hydride, but still a proton on an anion, and each electron beyond charge +1 lies on the stack's own atoms beside it.", "HSE06": 0.58, "HISS": 0.74, "r²SCAN": 0.36}, {"member": "in charge +1, 0.2 Å into the amorphous GeO₂ from interface 2, Ge(110) under GeO₂; in charge −1, 1.2 Å into the amorphous GeO₂ from interface 2, Ge(110) under GeO₂ (started beside O183)", "note": "In charge +1 the atoms ended in different forms in HSE06 and r²SCAN, so part of their difference is one of structure. In HSE06's charge 0 and −1 the H is no atom or hydride, but still a proton on an anion, and each electron beyond charge +1 lies on the stack's own atoms beside it.", "HSE06": 0.77, "HISS": 0.98, "TASK": 0.49, "r²SCAN": 0.52}, {"member": "in charge +1, 0.8 Å into the amorphous GeO₂ from interface 2, Ge(110) under GeO₂; in charge −1, 0.3 Å into the amorphous GeO₂ from interface 2, Ge(110) under GeO₂ (started beside O164)", "note": "In HSE06's charge 0 the defect's rebonding has left Ge6 short of a bond, about 7 Å away and 1.0 Å into the Ge from interface 2, Ge(110) under GeO₂. In charge 0 an unpaired electron is centred there. A carrier on such an atom counts as staying at the defect, but the place given and the model of the images don't follow it there. In HSE06's charge 0 and −1 the H is no atom or hydride, but still a proton on an anion, and each electron beyond charge +1 lies on the stack's own atoms beside it.", "HSE06": 0.75, "HISS": 1.0, "TASK": 0.58, "r²SCAN": 0.47}, {"member": "in charge +1, 2.3 Å into the Ge from interface 2, Ge(110) under GeO₂; in charge −1, 3.0 Å into the Ge from interface 2, Ge(110) under GeO₂ (started beside Ge20)", "note": "In charge 0 the atoms ended in different forms in HSE06 and r²SCAN, so part of their difference is one of structure.", "HISS": 0.63, "TASK": 0.33, "r²SCAN": 0.27}, {"member": "in charge +1, 7.6 Å into the Ge from interface 1, Ge(110) under GeO₂; in charge −1, 6.7 Å into the Ge from interface 2, Ge(110) under GeO₂ (started beside Ge48)", "HISS": 0.58, "TASK": 0.27, "r²SCAN": 0.19}]}, {"quantity": "the level +1/0, in eV over the valence edge of Ge", "methods_and_checks": ["Plane-wave PAW DFT, with waves that fade out about a cutoff of 510 eV and end at 561, the one k-point (¼, ¼, ¼) and 0.01 eV of Gaussian smearing. The meta-GGA r²SCAN and the screened hybrid HSE06 each relaxed all the atoms, at a fixed lattice. Each cell is a periodic stack of 200 to 350 atoms or so, and a charge's images are corrected for in a model of layered dielectrics. Each charge has the lowest form that a search found near that site with the charge kept at the defect. Where a level lies outside the stack's gap, one of its charges is only metastable, and may lie several eV over a form that gives its carrier to the bands. A layer's band edges are calculated apart, in the same functional on a k-mesh, and lined up by the potential at its inner atoms. They are the bulk material's, and lack a thin layer's confinement, though a monolayer's are those of the lone sheet. A crystal's have r²SCAN's shift from spin–orbit coupling, which nothing else has, and a glass's lie in the tails of its bands. Against 10 measured levels of dangling bonds at Si and SiC under SiO₂, HSE06 was 0.58 eV off on average (28% of the gap). That failed our check, as it did no better between like cases than predicting no change. On Si its +1/0 levels were on average 0.31 eV too low (28%), and its 0/−1 levels 0.13 eV too high (12%). On SiC those of a C adatom over a second-layer C, which may not be the measured centre, were 2.01 eV too high (62%). Against 46 measured levels of main-group defects in bulk crystals, placed in the middle of such stacks' channels, HSE06 gave a value for 43, and was 0.13 eV off on average (7% of the gap). That missed our marks, but beat predicting no change between like cases. Against 24 measured levels of transition metals placed likewise, HSE06 was 0.18 eV off on average (13% of the gap). That passed our check. Against 9 measured levels in insulators, which are less surely assigned, HSE06 gave a value for 7, and was 0.54 eV off on average (8% of the insulator's calculated gap), mostly too low. That missed our marks, but beat predicting no change between like cases. Against 36 measured valence offsets at insulators, HSE06 was 0.73 eV off on average (36% of their size), mostly too low. That missed our marks, but beat predicting no change between like cases. HSE06's isotropic hyperfine couplings were a median of 22% from 9 measured ones. That missed our marks, but beat predicting no change between like cases."], "members": [{"member": "in charge +1, 5.7 Å into the amorphous GeO₂ from interface 2, Ge(110) under GeO₂; in charge 0, 5.6 Å into the amorphous GeO₂ from interface 2, Ge(110) under GeO₂ (started beside O188)", "note": "In HSE06 these two charges are never the lowest together. In charge −1 the atoms ended in different forms in HSE06 and r²SCAN, so part of their difference is one of structure. In HSE06's charge 0 and −1 the defect's rebonding has left Ge10 short of a bond, about 7 Å away and 0.9 Å into the Ge from interface 2, Ge(110) under GeO₂. In charge 0 an unpaired electron is centred there. A carrier on such an atom counts as staying at the defect, but the place given and the model of the images don't follow it there. In HSE06's charge 0 and −1 the H is no atom or hydride, but still a proton on an anion, and each electron beyond charge +1 lies on the stack's own atoms beside it.", "HSE06": 0.81, "HISS": 1.0, "TASK": 0.65, "r²SCAN": 0.5}, {"member": "in charge +1, 3.3 Å into the amorphous GeO₂ from interface 2, Ge(110) under GeO₂; in charge 0, 4.8 Å into the amorphous GeO₂ from interface 2, Ge(110) under GeO₂ (started beside O166)", "note": "In HSE06 these two charges are never the lowest together. In HSE06's charge 0 and −1 the H is no atom or hydride, but still a proton on an anion, and each electron beyond charge +1 lies on the stack's own atoms beside it.", "HSE06": 1.32, "HISS": 1.58, "TASK": 1.06, "r²SCAN": 1.04}, {"member": "in charge +1, 0.8 Å into the amorphous GeO₂ from interface 2, Ge(110) under GeO₂; in charge 0, 1.3 Å into the amorphous GeO₂ from interface 2, Ge(110) under GeO₂ (started beside O164)", "note": "In HSE06 these two charges are never the lowest together. In HSE06's charge 0 the defect's rebonding has left Ge6 short of a bond, about 7 Å away and 1.0 Å into the Ge from interface 2, Ge(110) under GeO₂. In charge 0 an unpaired electron is centred there. A carrier on such an atom counts as staying at the defect, but the place given and the model of the images don't follow it there. In HSE06's charge 0 and −1 the H is no atom or hydride, but still a proton on an anion, and each electron beyond charge +1 lies on the stack's own atoms beside it.", "HSE06": 0.94, "HISS": 1.16, "TASK": 0.46, "r²SCAN": 0.64}, {"member": "in charge +1, 0.2 Å into the amorphous GeO₂ from interface 2, Ge(110) under GeO₂; in charge 0, 1.8 Å into the amorphous GeO₂ from interface 2, Ge(110) under GeO₂ (started beside O183)", "note": "In HSE06 these two charges are never the lowest together. In charge +1 the atoms ended in different forms in HSE06 and r²SCAN, so part of their difference is one of structure. In HSE06's charge 0 and −1 the H is no atom or hydride, but still a proton on an anion, and each electron beyond charge +1 lies on the stack's own atoms beside it.", "HSE06": 0.98, "TASK": 0.62, "r²SCAN": 0.71}, {"member": "in charge +1, 0.7 Å into the amorphous GeO₂ from interface 2, Ge(110) under GeO₂; in charge 0, 0.9 Å into the amorphous GeO₂ from interface 2, Ge(110) under GeO₂ (started beside Ge7)", "note": "In HSE06 these two charges are never the lowest together. In HSE06 these atoms have left their sites in the clean stack, by up to 1.6 Å: in charge −1, O163 and O197. The energies and levels of such a charge include that rearrangement. In HSE06's charge 0 and −1 the H is no atom or hydride, but still a proton on an anion, and each electron beyond charge +1 lies on the stack's own atoms beside it.", "HSE06": 0.79, "HISS": 0.92}, {"member": "in charge +1, 2.3 Å into the Ge from interface 2, Ge(110) under GeO₂; in charge 0, 2.4 Å into the Ge from interface 2, Ge(110) under GeO₂ (started beside Ge20)", "note": "In HSE06 these two charges are never the lowest together. In charge 0 the atoms ended in different forms in HSE06 and r²SCAN, so part of their difference is one of structure.", "HSE06": 0.75, "HISS": 0.93, "TASK": 0.66, "r²SCAN": 0.5}, {"member": "in charge +1, 7.6 Å into the Ge from interface 1, Ge(110) under GeO₂; in charge 0, 7.7 Å into the Ge from interface 1, Ge(110) under GeO₂ (started beside Ge48)", "note": "In HSE06 these two charges are never the lowest together.", "HSE06": 0.67, "HISS": 0.85, "TASK": 0.52, "r²SCAN": 0.44}]}, {"quantity": "the formation energy of charge −1, in eV, with atoms exchanged with their elements and the Fermi level at the valence edge of Ge", "methods_and_checks": ["Plane-wave PAW DFT, with waves that fade out about a cutoff of 510 eV and end at 561, the one k-point (¼, ¼, ¼) and 0.01 eV of Gaussian smearing. The meta-GGA r²SCAN and the screened hybrid HSE06 each relaxed all the atoms, at a fixed lattice. Each cell is a periodic stack of 200 to 350 atoms or so, and a charge's images are corrected for in a model of layered dielectrics. Each charge has the lowest form that a search found near that site with the charge kept at the defect. Where a level lies outside the stack's gap, one of its charges is only metastable, and may lie several eV over a form that gives its carrier to the bands. A layer's band edges are calculated apart, in the same functional on a k-mesh, and lined up by the potential at its inner atoms. They are the bulk material's, and lack a thin layer's confinement, though a monolayer's are those of the lone sheet. A crystal's have r²SCAN's shift from spin–orbit coupling, which nothing else has, and a glass's lie in the tails of its bands. Against 10 measured levels of dangling bonds at Si and SiC under SiO₂, HSE06 was 0.58 eV off on average (28% of the gap). That failed our check, as it did no better between like cases than predicting no change. On Si its +1/0 levels were on average 0.31 eV too low (28%), and its 0/−1 levels 0.13 eV too high (12%). On SiC those of a C adatom over a second-layer C, which may not be the measured centre, were 2.01 eV too high (62%). Against 46 measured levels of main-group defects in bulk crystals, placed in the middle of such stacks' channels, HSE06 gave a value for 43, and was 0.13 eV off on average (7% of the gap). That missed our marks, but beat predicting no change between like cases. Against 24 measured levels of transition metals placed likewise, HSE06 was 0.18 eV off on average (13% of the gap). That passed our check. Against 9 measured levels in insulators, which are less surely assigned, HSE06 gave a value for 7, and was 0.54 eV off on average (8% of the insulator's calculated gap), mostly too low. That missed our marks, but beat predicting no change between like cases. Against 36 measured valence offsets at insulators, HSE06 was 0.73 eV off on average (36% of their size), mostly too low. That missed our marks, but beat predicting no change between like cases. HSE06's isotropic hyperfine couplings were a median of 22% from 9 measured ones. That missed our marks, but beat predicting no change between like cases."], "members": [{"member": "5.7 Å into the amorphous GeO₂ from interface 2, Ge(110) under GeO₂ (started beside O188)", "note": "In charge −1 the atoms ended in different forms in HSE06 and r²SCAN, so part of their difference is one of structure. In HSE06's charge 0 and −1 the defect's rebonding has left Ge10 short of a bond, about 7 Å away and 0.9 Å into the Ge from interface 2, Ge(110) under GeO₂. In charge 0 an unpaired electron is centred there. A carrier on such an atom counts as staying at the defect, but the place given and the model of the images don't follow it there. In HSE06's charge 0 and −1 the H is no atom or hydride, but still a proton on an anion, and each electron beyond charge +1 lies on the stack's own atoms beside it.", "HISS": 1.51}, {"member": "3.3 Å into the amorphous GeO₂ from interface 2, Ge(110) under GeO₂ (started beside O166)", "note": "In HSE06's charge 0 and −1 the H is no atom or hydride, but still a proton on an anion, and each electron beyond charge +1 lies on the stack's own atoms beside it.", "HSE06": 1.69, "HISS": 2.02, "r²SCAN": 1.39}, {"member": "1.5 Å into the amorphous GeO₂ from interface 2, Ge(110) under GeO₂ (started beside Ge7)", "note": "In HSE06 these atoms have left their sites in the clean stack, by up to 1.6 Å: in charge −1, O163 and O197. The energies and levels of such a charge include that rearrangement. In HSE06's charge 0 and −1 the H is no atom or hydride, but still a proton on an anion, and each electron beyond charge +1 lies on the stack's own atoms beside it.", "HSE06": 0.97, "HISS": 1.18, "r²SCAN": 0.78}, {"member": "1.2 Å into the amorphous GeO₂ from interface 2, Ge(110) under GeO₂ (started beside O183)", "note": "In charge +1 the atoms ended in different forms in HSE06 and r²SCAN, so part of their difference is one of structure. In HSE06's charge 0 and −1 the H is no atom or hydride, but still a proton on an anion, and each electron beyond charge +1 lies on the stack's own atoms beside it.", "HSE06": 1.33, "HISS": 1.57, "r²SCAN": 1.09}, {"member": "0.3 Å into the amorphous GeO₂ from interface 2, Ge(110) under GeO₂ (started beside O164)", "note": "In HSE06's charge 0 the defect's rebonding has left Ge6 short of a bond, about 7 Å away and 1.0 Å into the Ge from interface 2, Ge(110) under GeO₂. In charge 0 an unpaired electron is centred there. A carrier on such an atom counts as staying at the defect, but the place given and the model of the images don't follow it there. In HSE06's charge 0 and −1 the H is no atom or hydride, but still a proton on an anion, and each electron beyond charge +1 lies on the stack's own atoms beside it.", "HSE06": 1.34, "HISS": 1.68, "r²SCAN": 1.03}, {"member": "3.0 Å into the Ge from interface 2, Ge(110) under GeO₂ (started beside Ge20)", "note": "In charge 0 the atoms ended in different forms in HSE06 and r²SCAN, so part of their difference is one of structure.", "HSE06": 1.9, "HISS": 2.2, "r²SCAN": 1.68}, {"member": "6.7 Å into the Ge from interface 2, Ge(110) under GeO₂ (started beside Ge48)", "HSE06": 1.96, "HISS": 2.29, "r²SCAN": 1.75}]}, {"quantity": "the level 0/−1, in eV over the valence edge of Ge", "methods_and_checks": ["Plane-wave PAW DFT, with waves that fade out about a cutoff of 510 eV and end at 561, the one k-point (¼, ¼, ¼) and 0.01 eV of Gaussian smearing. The meta-GGA r²SCAN and the screened hybrid HSE06 each relaxed all the atoms, at a fixed lattice. Each cell is a periodic stack of 200 to 350 atoms or so, and a charge's images are corrected for in a model of layered dielectrics. Each charge has the lowest form that a search found near that site with the charge kept at the defect. Where a level lies outside the stack's gap, one of its charges is only metastable, and may lie several eV over a form that gives its carrier to the bands. A layer's band edges are calculated apart, in the same functional on a k-mesh, and lined up by the potential at its inner atoms. They are the bulk material's, and lack a thin layer's confinement, though a monolayer's are those of the lone sheet. A crystal's have r²SCAN's shift from spin–orbit coupling, which nothing else has, and a glass's lie in the tails of its bands. Against 10 measured levels of dangling bonds at Si and SiC under SiO₂, HSE06 was 0.58 eV off on average (28% of the gap). That failed our check, as it did no better between like cases than predicting no change. On Si its +1/0 levels were on average 0.31 eV too low (28%), and its 0/−1 levels 0.13 eV too high (12%). On SiC those of a C adatom over a second-layer C, which may not be the measured centre, were 2.01 eV too high (62%). Against 46 measured levels of main-group defects in bulk crystals, placed in the middle of such stacks' channels, HSE06 gave a value for 43, and was 0.13 eV off on average (7% of the gap). That missed our marks, but beat predicting no change between like cases. Against 24 measured levels of transition metals placed likewise, HSE06 was 0.18 eV off on average (13% of the gap). That passed our check. Against 9 measured levels in insulators, which are less surely assigned, HSE06 gave a value for 7, and was 0.54 eV off on average (8% of the insulator's calculated gap), mostly too low. That missed our marks, but beat predicting no change between like cases. Against 36 measured valence offsets at insulators, HSE06 was 0.73 eV off on average (36% of their size), mostly too low. That missed our marks, but beat predicting no change between like cases. HSE06's isotropic hyperfine couplings were a median of 22% from 9 measured ones. That missed our marks, but beat predicting no change between like cases."], "members": [{"member": "in charge 0, 5.6 Å into the amorphous GeO₂ from interface 2, Ge(110) under GeO₂; in charge −1, 5.7 Å into the amorphous GeO₂ from interface 2, Ge(110) under GeO₂ (started beside O188)", "note": "In HSE06 these two charges are never the lowest together. In charge −1 the atoms ended in different forms in HSE06 and r²SCAN, so part of their difference is one of structure. In HSE06's charge 0 and −1 the defect's rebonding has left Ge10 short of a bond, about 7 Å away and 0.9 Å into the Ge from interface 2, Ge(110) under GeO₂. In charge 0 an unpaired electron is centred there. A carrier on such an atom counts as staying at the defect, but the place given and the model of the images don't follow it there. In HSE06's charge 0 and −1 the H is no atom or hydride, but still a proton on an anion, and each electron beyond charge +1 lies on the stack's own atoms beside it."}, {"member": "in charge 0, 4.8 Å into the amorphous GeO₂ from interface 2, Ge(110) under GeO₂; in charge −1, 3.3 Å into the amorphous GeO₂ from interface 2, Ge(110) under GeO₂ (started beside O166)", "note": "In HSE06 these two charges are never the lowest together. In HSE06's charge 0 and −1 the H is no atom or hydride, but still a proton on an anion, and each electron beyond charge +1 lies on the stack's own atoms beside it.", "HSE06": 0.47, "HISS": 0.66, "TASK": 0.48, "r²SCAN": 0.21}, {"member": "in charge 0, 1.8 Å into the amorphous GeO₂ from interface 2, Ge(110) under GeO₂; in charge −1, 1.2 Å into the amorphous GeO₂ from interface 2, Ge(110) under GeO₂ (started beside O183)", "note": "In HSE06 these two charges are never the lowest together. In charge +1 the atoms ended in different forms in HSE06 and r²SCAN, so part of their difference is one of structure. In HSE06's charge 0 and −1 the H is no atom or hydride, but still a proton on an anion, and each electron beyond charge +1 lies on the stack's own atoms beside it.", "HSE06": 0.56, "HISS": 0.77, "TASK": 0.36, "r²SCAN": 0.32}, {"member": "in charge 0, 0.9 Å into the amorphous GeO₂ from interface 2, Ge(110) under GeO₂; in charge −1, 1.5 Å into the amorphous GeO₂ from interface 2, Ge(110) under GeO₂ (started beside Ge7)", "note": "In HSE06 these two charges are never the lowest together. In HSE06 these atoms have left their sites in the clean stack, by up to 1.6 Å: in charge −1, O163 and O197. The energies and levels of such a charge include that rearrangement. In HSE06's charge 0 and −1 the H is no atom or hydride, but still a proton on an anion, and each electron beyond charge +1 lies on the stack's own atoms beside it.", "HISS": 0.56, "TASK": 0.09, "r²SCAN": 0.19}, {"member": "in charge 0, 1.3 Å into the amorphous GeO₂ from interface 2, Ge(110) under GeO₂; in charge −1, 0.3 Å into the amorphous GeO₂ from interface 2, Ge(110) under GeO₂ (started beside O164)", "note": "In HSE06 these two charges are never the lowest together. In HSE06's charge 0 the defect's rebonding has left Ge6 short of a bond, about 7 Å away and 1.0 Å into the Ge from interface 2, Ge(110) under GeO₂. In charge 0 an unpaired electron is centred there. A carrier on such an atom counts as staying at the defect, but the place given and the model of the images don't follow it there. In HSE06's charge 0 and −1 the H is no atom or hydride, but still a proton on an anion, and each electron beyond charge +1 lies on the stack's own atoms beside it.", "HSE06": 0.56, "HISS": 0.84, "TASK": 0.7, "r²SCAN": 0.3}, {"member": "in charge 0, 2.4 Å into the Ge from interface 2, Ge(110) under GeO₂; in charge −1, 3.0 Å into the Ge from interface 2, Ge(110) under GeO₂ (started beside Ge20)", "note": "In HSE06 these two charges are never the lowest together. In charge 0 the atoms ended in different forms in HSE06 and r²SCAN, so part of their difference is one of structure.", "HSE06": 0.11, "HISS": 0.33, "TASK": 0.01, "r²SCAN": 0.03}, {"member": "in charge 0, 7.7 Å into the Ge from interface 1, Ge(110) under GeO₂; in charge −1, 6.7 Å into the Ge from interface 2, Ge(110) under GeO₂ (started beside Ge48)", "note": "In HSE06 these two charges are never the lowest together.", "HSE06": 0.03, "HISS": 0.3, "TASK": 0.02, "r²SCAN": -0.05}]}, {"quantity": "the formation energy of charge 0, in eV, with atoms exchanged with their elements", "methods_and_checks": ["Plane-wave PAW DFT, with waves that fade out about a cutoff of 510 eV and end at 561, the one k-point (¼, ¼, ¼) and 0.01 eV of Gaussian smearing. The meta-GGA r²SCAN and the screened hybrid HSE06 each relaxed all the atoms, at a fixed lattice. Each cell is a periodic stack of 200 to 350 atoms or so, and a charge's images are corrected for in a model of layered dielectrics. Each charge has the lowest form that a search found near that site with the charge kept at the defect. Where a level lies outside the stack's gap, one of its charges is only metastable, and may lie several eV over a form that gives its carrier to the bands. A layer's band edges are calculated apart, in the same functional on a k-mesh, and lined up by the potential at its inner atoms. They are the bulk material's, and lack a thin layer's confinement, though a monolayer's are those of the lone sheet. A crystal's have r²SCAN's shift from spin–orbit coupling, which nothing else has, and a glass's lie in the tails of its bands. Against 10 measured levels of dangling bonds at Si and SiC under SiO₂, HSE06 was 0.58 eV off on average (28% of the gap). That failed our check, as it did no better between like cases than predicting no change. On Si its +1/0 levels were on average 0.31 eV too low (28%), and its 0/−1 levels 0.13 eV too high (12%). On SiC those of a C adatom over a second-layer C, which may not be the measured centre, were 2.01 eV too high (62%). Against 46 measured levels of main-group defects in bulk crystals, placed in the middle of such stacks' channels, HSE06 gave a value for 43, and was 0.13 eV off on average (7% of the gap). That missed our marks, but beat predicting no change between like cases. Against 24 measured levels of transition metals placed likewise, HSE06 was 0.18 eV off on average (13% of the gap). That passed our check. Against 9 measured levels in insulators, which are less surely assigned, HSE06 gave a value for 7, and was 0.54 eV off on average (8% of the insulator's calculated gap), mostly too low. That missed our marks, but beat predicting no change between like cases. Against 36 measured valence offsets at insulators, HSE06 was 0.73 eV off on average (36% of their size), mostly too low. That missed our marks, but beat predicting no change between like cases. HSE06's isotropic hyperfine couplings were a median of 22% from 9 measured ones. That missed our marks, but beat predicting no change between like cases."], "members": [{"member": "5.6 Å into the amorphous GeO₂ from interface 2, Ge(110) under GeO₂ (started beside O188)", "note": "In charge −1 the atoms ended in different forms in HSE06 and r²SCAN, so part of their difference is one of structure. In HSE06's charge 0 and −1 the defect's rebonding has left Ge10 short of a bond, about 7 Å away and 0.9 Å into the Ge from interface 2, Ge(110) under GeO₂. In charge 0 an unpaired electron is centred there. A carrier on such an atom counts as staying at the defect, but the place given and the model of the images don't follow it there. In HSE06's charge 0 and −1 the H is no atom or hydride, but still a proton on an anion, and each electron beyond charge +1 lies on the stack's own atoms beside it.", "HSE06": 0.82, "HISS": 0.91, "r²SCAN": 0.75}, {"member": "4.8 Å into the amorphous GeO₂ from interface 2, Ge(110) under GeO₂ (started beside O166)", "note": "In HSE06's charge 0 and −1 the H is no atom or hydride, but still a proton on an anion, and each electron beyond charge +1 lies on the stack's own atoms beside it.", "HSE06": 1.22, "HISS": 1.35, "r²SCAN": 1.18}, {"member": "1.8 Å into the amorphous GeO₂ from interface 2, Ge(110) under GeO₂ (started beside O183)", "note": "In charge +1 the atoms ended in different forms in HSE06 and r²SCAN, so part of their difference is one of structure. In HSE06's charge 0 and −1 the H is no atom or hydride, but still a proton on an anion, and each electron beyond charge +1 lies on the stack's own atoms beside it.", "HSE06": 0.77, "HISS": 0.8, "r²SCAN": 0.76}, {"member": "1.3 Å into the amorphous GeO₂ from interface 2, Ge(110) under GeO₂ (started beside O164)", "note": "In HSE06's charge 0 the defect's rebonding has left Ge6 short of a bond, about 7 Å away and 1.0 Å into the Ge from interface 2, Ge(110) under GeO₂. In charge 0 an unpaired electron is centred there. A carrier on such an atom counts as staying at the defect, but the place given and the model of the images don't follow it there. In HSE06's charge 0 and −1 the H is no atom or hydride, but still a proton on an anion, and each electron beyond charge +1 lies on the stack's own atoms beside it.", "HSE06": 0.77, "HISS": 0.84, "r²SCAN": 0.73}, {"member": "0.9 Å into the amorphous GeO₂ from interface 2, Ge(110) under GeO₂ (started beside Ge7)", "note": "In HSE06 these atoms have left their sites in the clean stack, by up to 1.6 Å: in charge −1, O163 and O197. The energies and levels of such a charge include that rearrangement. In HSE06's charge 0 and −1 the H is no atom or hydride, but still a proton on an anion, and each electron beyond charge +1 lies on the stack's own atoms beside it.", "HSE06": 0.6, "HISS": 0.62, "r²SCAN": 0.59}, {"member": "2.4 Å into the Ge from interface 2, Ge(110) under GeO₂ (started beside Ge20)", "note": "In charge 0 the atoms ended in different forms in HSE06 and r²SCAN, so part of their difference is one of structure.", "HSE06": 1.78, "HISS": 1.87, "r²SCAN": 1.65}, {"member": "7.7 Å into the Ge from interface 1, Ge(110) under GeO₂ (started beside Ge48)", "HSE06": 1.93, "HISS": 1.99, "r²SCAN": 1.8}], "agreement": {"margin": 0.05, "all methods": {"on_each_member's_sign": {"agree": 7, "disagree": 0}, "on_each_pair's_order": {"agree": 18, "disagree": 0, "too_close_to_tell": 3}}, "HISS against HSE06": {"on_each_member's_sign": {"agree": 7, "disagree": 0}, "on_each_pair's_order": {"agree": 18, "disagree": 0, "too_close_to_tell": 3}, "mean_difference": 0.07, "mean_absolute_difference_as_percent_of_the_mean_size": 6.2, "mean_absolute_difference_in_changes_between_members_as_percent_of_their_mean_size": 7.4}, "r²SCAN against HSE06": {"on_each_member's_sign": {"agree": 7, "disagree": 0}, "on_each_pair's_order": {"agree": 18, "disagree": 0, "too_close_to_tell": 3}, "mean_difference": -0.0614, "mean_absolute_difference_as_percent_of_the_mean_size": 5.4, "mean_absolute_difference_in_changes_between_members_as_percent_of_their_mean_size": 9.8}}}]}